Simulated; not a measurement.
{"formula": "V6FeRu5", "space_group": "Immm", "property": "electric field gradients and quadrupole couplings", "method": {"name": "r²SCAN", "program": "dft", "known_error": "In our tests on 74 crystals, none a known magnet or with a U, 83 quadrupole couplings lay typically 10% from the measured ones, but small ones can be far off, and in four salts with nearly degenerate d orbitals Fe's Mössbauer splittings were mostly 1.6 to 3 times too large."}, "notes": ["The gradients are for atoms at rest. Vzz is the tensor's principal value of largest size. A coupling is the size of eQVzz/h, for the isotope's tabulated quadrupole moment Q (Stone, IAEA, INDC(NDS)-0833, 2021). A site's number counts its element's sites in the structure's order.", "The gradients are those of the magnetic state, whose order, uneven filling of the orbitals or slight distortion can give a site a gradient or an asymmetry that the structure's symmetry forbids. Where it makes a site's atoms differ, the largest is given. An NQR line leaves out the hyperfine field of that order, which would split it.", "The remaining notes are on the crystal's structure and ground state.", "r²SCAN puts the magnetic metals Cr, Fe and Co too low in energy beside many of their compounds, so one that has been made can seem unstable, most of all where that element is among its competing phases.", "r²SCAN can give a metal moments that are too large, or that the real one lacks, and can choose the wrong order."], "caution": "Some of these results are doubtful; see the notes after them.", "structure": {"cell": {"a": 4.21, "b": 5.946, "c": 12.718}, "sites": [["V", "4g", 0, 0.2423, 0], ["V", "8l", 0, 0.2548, 0.3374], ["Fe", "2b", 0, 0.5, 0.5], ["Ru", "2c", 0.5, 0.5, 0], ["Ru", "4i", 0, 0, 0.1703], ["Ru", "4j", 0.5, 0, 0.3324]], "relaxed_in": "r²SCAN", "starting_structure": "a calculated one from the Alexandria database"}, "values": {"sites": {"V1": {"Vzz_1e21_V_per_m2": 0.17, "asymmetry": 0.28, "Vzz_axis": "along b", "isotope": "51V", "quadrupole_coupling_size_MHz": 0.217, "highest_NQR_line_MHz": 0.046}, "V2": {"Vzz_1e21_V_per_m2": -0.36, "asymmetry": 0.42, "Vzz_axis": "at 30° to its shortest bond (to Fe)", "isotope": "51V", "quadrupole_coupling_size_MHz": 0.457, "highest_NQR_line_MHz": 0.096}, "Fe": {"Vzz_1e21_V_per_m2": 0.67, "asymmetry": 0.64}, "Ru1": {"Vzz_1e21_V_per_m2": -1.8, "asymmetry": 0.27, "isotope": "101Ru", "quadrupole_coupling_size_MHz": 20.1, "highest_NQR_line_MHz": 5.94}, "Ru2": {"Vzz_1e21_V_per_m2": 1.68, "asymmetry": 0.93, "isotope": "101Ru", "quadrupole_coupling_size_MHz": 18.6, "highest_NQR_line_MHz": 4.99}, "Ru3": {"Vzz_1e21_V_per_m2": -0.32, "asymmetry": 0.91, "isotope": "101Ru", "quadrupole_coupling_size_MHz": 3.51, "highest_NQR_line_MHz": 0.94}}}, "ground_state": {"method": "r²SCAN", "program": "dft", "energy_above_hull_meV_per_atom": 41, "magnetic_order": "ferrimagnetic"}, "notes_on_the_results": {"notes": ["At V2, a coarser mesh of k-points changes the gradient by 10%.", "By Löwdin's projections, V1's d orbitals hold 3.86 electrons, and dxy + dx²−y² − (dxz + dyz)/2 − dz² is +0.01, with z along the axis of Vzz; V2's d orbitals hold 3.84 electrons, and dxy + dx²−y² − (dxz + dyz)/2 − dz² is −0.06, with z along the axis of Vzz. These counts move charge from anions to cations, so they compare only between sites with like neighbours, and to about 0.03 electron. A positive imbalance makes Vzz more positive, but uneven p orbitals, which aren't counted, often outweigh it.", "At Fe, Ru1, Ru2 and Ru3, a coarser mesh of k-points may change the gradient by up to a quarter, or by 0.04 × 10²¹ V/m² where it is small.", "Where the asymmetry is near 1, Vzz's sign and axis say little."]}, "run_times": {"this_property": ["r²SCAN single point with electric field gradients, 2 runs (12 atoms, spin-polarised): 47 s (540 k-points) and 75 s (1,125 k-points) on 16 vCPUs (AMD EPYC).", "r²SCAN single point (12 atoms, 576 k-points, spin-polarised): 66 s on 16 vCPUs (AMD EPYC).", "Together these used 50 vCPU-minutes."]}}